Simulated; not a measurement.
{"title": "Zn dissolved in RuTi", "series": ["Guests in RuTi, on the Ru site", "Guests in RuTi, on the Ti site", "Zn in intermetallic compounds, on a host atom's site"], "method": "Plane-wave PAW DFT in our DFT code, in a neutral periodic cell of the ideal crystal, of fixed size, at 0 K, with no zero-point energy or spin–orbit coupling. The learned potential PET-OMat-S 1.0 proposed starting structures, and gives none of the values. r²SCAN relaxed them with quicker settings: a 2×2×2 k-mesh, a smearing of 0.2 eV, coarser grids, larger cores for a host's late metals, and plane waves that fade out around 390 eV. r²SCAN's energies are single points at those structures, on a 5×5×5 mesh (interpolated from a coarser one) with that cutoff at 450 eV and a search for lower electronic and magnetic states, and are extrapolated from a smearing of 0.1 eV to none. PBEsol, RPBE and optB86b-vdW gave single points on the coarse mesh, with spin only where r²SCAN has moments and with those structures stretched to each one's own lattice, and take r²SCAN's correction for the mesh.", "definitions": "A solution energy is that of putting one guest atom in the crystal, and is positive where that costs energy. The guest comes from hexagonal close-packed Zn. A removed host atom goes to a reservoir at either of two limits. Each is where the host meets that pure element (hexagonal close-packed Ru; hexagonal close-packed Ti) or, if that comes first, where the other element's vacancies cost nothing. Each method has its own limits, which are named as in r²SCAN. These are outer bounds, which ignore antisites, the host's other compounds and any that the guest would form. A relaxation volume is by how much the defect would swell a free crystal, from the cell's pressure. The strain energy is roughly what that swelling would take off the solution energy, and hasn't been taken off. A route's highest saddle includes the making of any vacancy, and so is its activation energy in equilibrium, along its easiest direction. Routes and sites that aren't listed aren't compared, and may be lower.", "known_errors": "These solution energies haven't been checked against measurements. In compounds, activation energies were on average 51% off the measured ones, and 9 of 10 were too high. That misses our mark for the values. In tests, a final mesh 1.6 times as dense moved 9 solution energies by 0.03 eV on average (0.9% of their size, and 0.06 eV at most). Cells of twice the size moved 15 solution energies by 0.05 eV on average (1.4% of their size, and 0.19 eV at most). VASP in our DFT code's place moved 9 solution energies by 0.01 eV on average (0.3% of their size, and 0.03 eV at most).", "doubts": ["Some of these results are doubtful; see the notes after them."], "host": {"name": "RuTi", "structure": "CsCl type", "space_group": "Pm-3m (221)", "r²SCAN lattice constants, Å": [3.066, 3.066, 3.066], "r²SCAN bulk modulus, GPa": 229, "supercell": "108 sites, at least 13.01 Å from their images", "formation energy, eV per atom": {"r²SCAN": -0.85, "PBEsol": -0.75, "RPBE": -0.74, "optB86b-vdW": -0.76}, "r²SCAN mean Bader charges, e": {"Ru": -1.45, "Ti": 1.45}, "r²SCAN chemical potentials, in eV from the pure elements'": {"Ru-rich": {"Ru": 0.0, "Ti": -1.7}, "Ti-rich": {"Ru": -1.7, "Ti": 0.0}}}, "sites": {"on the Ru site": {"solution energy, eV": {"against pure Ru": {"r²SCAN": 1.48, "PBEsol": 1.34, "RPBE": 1.36, "optB86b-vdW": 1.37}, "Ru-rich": {"r²SCAN": 1.48, "PBEsol": 1.34, "RPBE": 1.36, "optB86b-vdW": 1.37}, "Ti-rich": {"r²SCAN": -0.21, "PBEsol": -0.17, "RPBE": -0.12, "optB86b-vdW": -0.16}}, "agreement": "r²SCAN, PBEsol, RPBE and optB86b-vdW put its value against pure Ru from 1.34 to 1.48 eV, a spread of 9% of r²SCAN's value.", "in r²SCAN": {"guest's nearest atoms' distances, Å": {"Ti": [2.67, 2.67, 2.68, 2.68, 2.68, 2.68, 2.68, 2.68], "Ru": [3.05, 3.05, 3.05, 3.05, 3.05, 3.05]}, "guest's Bader charge, e": -0.58, "guest's Bader volume, Å³": 15.0, "guest's moment, μB": 0.0, "relaxation volume, Å³": 1.4, "those distances in the perfect crystal, Å": {"Ti": [2.66, 2.66, 2.66, 2.66, 2.66, 2.66, 2.66, 2.66], "Ru": [3.07, 3.07, 3.07, 3.07, 3.07, 3.07]}, "guest's distance from the site, Å": 0.0, "largest move of a host atom, Å": 0.02, "strain energy of the fixed cell, eV": 0.0, "atoms around the guest (x y z from it, Å)": "Ti -1.54 -1.54 1.54; Ti 1.55 -1.54 1.54; Ti -1.54 -1.54 -1.54; Ti 1.55 -1.54 -1.54; Ti -1.54 1.55 1.54; Ti -1.54 1.55 -1.54; Ti 1.55 1.55 1.54; Ti 1.55 1.55 -1.54; Ru 0.00 0.00 3.05; Ru 0.00 0.00 -3.05; Ru 0.00 -3.05 0.00; Ru -3.05 0.00 0.00; Ru 3.05 0.00 0.00; Ru 0.00 3.05 0.00"}}, "on the Ti site": {"solution energy, eV": {"against pure Ti": {"r²SCAN": 0.97, "PBEsol": 0.86, "RPBE": 0.87, "optB86b-vdW": 0.8}, "Ru-rich": {"r²SCAN": -0.72, "PBEsol": -0.65, "RPBE": -0.61, "optB86b-vdW": -0.73}, "Ti-rich": {"r²SCAN": 0.97, "PBEsol": 0.86, "RPBE": 0.87, "optB86b-vdW": 0.8}}, "agreement": "r²SCAN, PBEsol, RPBE and optB86b-vdW put its value against pure Ti from 0.80 to 0.97 eV, a spread of 18% of r²SCAN's value.", "in r²SCAN": {"guest's nearest atoms' distances, Å": {"Ru": [2.69, 2.69, 2.69, 2.69, 2.69, 2.69, 2.69, 2.69], "Ti": [3.0, 3.0, 3.0, 3.0, 3.0, 3.0]}, "guest's Bader charge, e": 0.16, "guest's Bader volume, Å³": 11.8, "guest's moment, μB": 0.0, "relaxation volume, Å³": -2.2, "those distances in the perfect crystal, Å": {"Ru": [2.66, 2.66, 2.66, 2.66, 2.66, 2.66, 2.66, 2.66], "Ti": [3.07, 3.07, 3.07, 3.07, 3.07, 3.07]}, "guest's distance from the site, Å": 0.0, "largest move of a host atom, Å": 0.07, "strain energy of the fixed cell, eV": 0.0, "atoms around the guest (x y z from it, Å)": "Ru -1.55 1.55 1.55; Ru 1.55 1.55 -1.55; Ru 1.55 -1.55 1.55; Ru 1.55 1.55 1.55; Ru 1.55 -1.55 -1.55; Ru -1.55 -1.55 -1.55; Ru -1.55 1.55 -1.55; Ru -1.55 -1.55 1.55; Ti 0.00 3.00 0.00; Ti 3.00 0.00 0.00; Ti -3.00 0.00 0.00; Ti 0.00 -3.00 0.00; Ti 0.00 0.00 3.00; Ti 0.00 0.00 -3.00"}}}, "compared": {"Ru-rich": {"lowest of these sites": {"r²SCAN": "Ti site", "PBEsol": "Ti site", "RPBE": "Ti site", "optB86b-vdW": "Ti site"}, "each route's highest saddle over the guest on its lowest site, eV": {"by Ru vacancies": {"r²SCAN": 9.26, "PBEsol": 8.74, "RPBE": 8.28, "optB86b-vdW": 8.69}, "by Ti vacancies": {"r²SCAN": 5.09, "PBEsol": 5.21, "RPBE": 4.65, "optB86b-vdW": 4.88}}, "lowest of these routes": {"r²SCAN": "by Ti vacancies", "PBEsol": "by Ti vacancies", "RPBE": "by Ti vacancies", "optB86b-vdW": "by Ti vacancies"}}, "Ti-rich": {"lowest of these sites": {"r²SCAN": "Ru site", "PBEsol": "Ru site", "RPBE": "Ru site", "optB86b-vdW": "Ru site"}, "each route's highest saddle over the guest on its lowest site, eV": {"by Ru vacancies": {"r²SCAN": 5.36, "PBEsol": 5.24, "RPBE": 4.84, "optB86b-vdW": 5.07}, "by Ti vacancies": {"r²SCAN": 7.97, "PBEsol": 7.76, "RPBE": 7.12, "optB86b-vdW": 7.38}}, "lowest of these routes": {"r²SCAN": "by Ru vacancies", "PBEsol": "by Ru vacancies", "RPBE": "by Ru vacancies", "optB86b-vdW": "by Ru vacancies"}}}, "notes_on_the_results": {"doubts": ["In r²SCAN the guest and a vacancy on the Ti sites still repel by 0.27 eV when 5.31 Å apart. If that comes from the cell's size, that site's solution, binding and activation energies are off by up to as much.", "The route by Ru vacancies has doubts, which its own record lists.", "The route by Ti vacancies has doubts, which its own record lists."]}, "run_times": ["r²SCAN relaxation of the perfect supercell, in our DFT code (108 atoms): 68 s on 16 vCPUs (AMD EPYC).", "r²SCAN single points at the full cutoff, on the fine mesh with a search for lower electronic states, and on the coarse mesh, in our DFT code (108 atoms): 961 s on 16 vCPUs (AMD EPYC).", "single points in PBEsol, RPBE, optB86b-vdW, in our DFT code (108 atoms): 217 s on 8 vCPUs (AMD EPYC).", "relaxations of a reference crystal or molecule in each functional, in our DFT code, 8 runs (2 atoms): 6 to 14 s each on 8 vCPUs (AMD EPYC).", "a search for single sites' forms with the learned potential PET-OMat-S 1.0, which only proposes structures, 2 runs (108 atoms): 36 to 37 s each on 4 vCPUs (AMD EPYC).", "r²SCAN relaxations of one site, in our DFT code, 2 runs (108 atoms): 123 to 128 s each on 8 vCPUs (AMD EPYC 9755).", "r²SCAN single points at the full cutoff, on the fine mesh with a search for lower electronic states, and on the coarse mesh, in our DFT code, 2 runs (108 atoms): 40 to 43 s each on one H100.", "single points in PBEsol, RPBE, optB86b-vdW, in our DFT code, 2 runs (108 atoms): 11 to 12 s each on one H100."]}